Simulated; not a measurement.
{"formula": "Ti2CS", "space_group": "P6_3/mmc", "property": "sound speeds, the Debye temperature, and rough estimates of the thermal conductivity", "method": {"name": "Christoffel's equation for sound, starting from the crystal as relaxed in PBE+D3", "program": "dft", "run_in": "PBE+D3", "by_quantity": ["Debye temperature, longitudinal speed of sound, transverse speed of sound: PBE+D3, from the elastic constants"], "in_general": "The elastic constants, from strained cells in the ground state's own method, give the speeds and the Debye temperature. Cahill's model gives the conductivity of a glass, and Slack's formula a rough one for the crystal, with no scattering calculated and the anharmonicity guessed from Poisson's ratio. In our test on 51 measured crystals, with r²SCAN's elastic constants, Slack's was typically off by a factor of 2.6, either way. The ground state's own program gives the stresses. Our own scripts fit the elastic constants to them, and apply the published formulas."}, "structure": {"cell": {"a": 3.163, "c": 11.133}, "sites": [["Ti", "4f", "1/3", "2/3", 0.5998], ["C", "2a", 0, 0, 0], ["S", "2c", "1/3", "2/3", 0.25]], "relaxed_in": "PBE+D3", "starting_structure": "a measured one from the Crystallography Open Database"}, "values": {"longitudinal_sound_speed_of_a_polycrystal_in_km/s": 9.01, "shear_sound_speed_of_a_polycrystal_in_km/s": 5.52, "Debye_mean_of_the_sound_speeds_in_km/s": 6.07, "highest_sound_speed_in_any_direction_in_km/s": 9.4, "lowest_sound_speed_in_any_direction_in_km/s": 5.12, "acoustic_impedance_of_a_polycrystal_in_MRayl": 43.4, "Debye_temperature_from_the_elastic_constants_in_K": 789, "least_lattice_thermal_conductivity_at_300_K_by_Cahill's_model_in_W/(m_K)": 1.49, "lattice_thermal_conductivity_at_300_K_by_Slack's_formula_in_W/(m_K)": null}, "notes_on_the_results": {"notes": ["Sound, from the elastic constants by the DFT code's PBE+D3: in a polycrystal 9.01 km/s lengthwise and 5.52 in shear, from a bulk modulus of 195 GPa, a shear modulus of 147 GPa and a density of 4.81 g/cm³. Its acoustic impedance is 43.4 MRayl.", "The three waves' speeds in km/s are 8.60, 6.17 and 5.12 along a; 8.90, 6.17 and 6.17 along c. Over all directions they range from 5.12 to 9.40.", "Debye temperature: 789 K, from a mean speed of 6.07 km/s, which is over the single crystal's directions and weights the slowest waves most.", "Cahill's model gives 1.49 W/(m K) at 300 K for the conductivity that its lattice would have as a glass, which is roughly the least that it could have.", "In PBE+D3 it is a metal, whose electrons carry and scatter heat, so Slack's estimate is left out."]}, "run_times": {"this_calculation": ["PBE+D3 relaxation in a fixed cell for the elastic constants, 4 runs (8 atoms, 2,646 k-points): from 6 s (3 steps) to 58 s (4 steps) on 16 vCPUs, summing to 1.7 min."]}}